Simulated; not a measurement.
{"formula": "BaTa2O6", "space_group": "Pbam", "property": "Seebeck coefficient against doping and temperature", "of": {"carriers": "electrons"}, "method": {"name": "Boltzmann equation at a constant relaxation time, on r²SCAN's bands with spin–orbit coupling", "program": "The DFT code and BoltzTraP2 26.3.1", "known_error": "In our only tests with gaps over 1 eV in r²SCAN, on three oxides and TiCoSb, whose gaps reach 2.2 eV, it fell short of all 14 measured coefficients, typically by a third. Our checks add no k-points between the lines that a note describes, so a value can occasionally be off by several times what they show, above all where many bands cross near an edge, as in a supercell."}, "notes": ["Each mass is that of one parabolic band with as many electrons and the same conductivity or Seebeck coefficient.", "The values without an axis are for grains of all orientations side by side.", "While one sign of carrier conducts, the coefficient depends on how the relaxation time changes with energy, and not on its length. The second set of values has scattering in proportion to the density of states, which in doped crystals missed measurements by more, nearly always falling short, and sometimes had the wrong sign.", "Doping only moves the Fermi level in the static crystal's bands, which is crude at 10²¹ per cm³. Phonon drag and polarons are left out, and whether the crystal can be so doped or so heated isn't calculated.", "The remaining notes are on the crystal's structure and ground state.", "In a wide-gap oxide of Ti, V, Nb, Ta, Mo or W, the gap in r²SCAN is typically 0 to 15% below the measured edge of absorption, by our tests."], "caution": "Some of these results are doubtful; see the notes after them.", "values": {"net_doping_per_cm3": [1e+18, 1e+19, 1e+20, 1e+21], "seebeck_coefficient_microvolt_per_K": {"300 K": [-607, -409, -215, -73], "600 K": [-695, -496, -300, -124], "900 K": [-744, -545, -348, -160]}, "seebeck_coefficient_with_scattering_by_density_of_states_microvolt_per_K": {"300 K": [-575, -377, -183, -39], "600 K": [-649, -451, -255, -94], "900 K": [-701, -503, -307, -132]}, "seebeck_coefficient_by_axis_microvolt_per_K": {"a": {"300 K": [-585, -387, -194, -45], "600 K": [-657, -458, -262, -77], "900 K": [-692, -494, -296, -102]}, "b": {"300 K": [-607, -409, -212, null], "600 K": [-674, -475, -278, null], "900 K": [-712, -514, -316, null]}, "c": {"300 K": [-613, -415, -222, -82], "600 K": [-708, -510, -314, -138], "900 K": [-759, -561, -364, -173]}}, "conductivity_over_relaxation_time_1e18_per_ohm_m_s": {"300 K": [0.016, 0.16, 1.6, 18], "600 K": [0.017, 0.17, 1.7, 18], "900 K": [0.017, 0.17, 1.8, 18]}, "conductivity_over_relaxation_time_by_axis_1e18_per_ohm_m_s": {"a": {"300 K": [0.0078, 0.078, 0.77, 6.0], "600 K": [0.0068, 0.067, 0.66, 5.1], "900 K": [0.0056, 0.056, 0.55, 4.3]}, "b": {"300 K": [0.01, 0.1, 1.1, null], "600 K": [0.01, 0.1, 1.0, null], "900 K": [0.0093, 0.093, 0.92, null]}, "c": {"300 K": [0.029, 0.29, 3.0, 38], "600 K": [0.034, 0.34, 3.5, 40], "900 K": [0.037, 0.38, 3.8, 41]}}, "fermi_level_above_the_conduction_band_bottom_eV": {"300 K": [-0.12, -0.06, 0.01, 0.16], "600 K": [-0.29, -0.17, -0.04, 0.14], "900 K": [-0.48, -0.3, -0.11, 0.12]}, "conductivity_mass_in_electron_masses": {"300 K": [1.8, 1.8, 1.7, 1.6], "600 K": [1.7, 1.6, 1.6, 1.6], "900 K": [1.6, 1.6, 1.6, 1.6]}, "seebeck_mass_in_electron_masses": {"300 K": [2.4, 2.4, 2.4, 2.5], "600 K": [2.4, 2.4, 2.4, 2.4], "900 K": [2.3, 2.3, 2.3, 2.2]}, "highest_power_factor_over_relaxation_time_1e10_W_per_m_K2_s": {"300 K": 9.8, "600 K": 28, "900 K": 45}, "doping_at_that_power_factor_per_cm3": {"300 K": 1e+21, "600 K": 9e+20, "900 K": 1e+21}, "seebeck_coefficient_at_that_power_factor_microvolt_per_K": {"300 K": -73, "600 K": -132, "900 K": -160}, "with_a_coefficient_of_at_least_100_microvolt_per_K": {"highest_power_factor_over_relaxation_time_1e10_W_per_m_K2_s": {"300 K": 9.2}, "doping_at_that_power_factor_per_cm3": {"300 K": 5e+20}, "seebeck_coefficient_at_that_power_factor_microvolt_per_K": {"300 K": -100}}, "gap_of_these_bands_eV": 3.45}, "structure": {"cell": {"a": 6.097, "b": 10.448, "c": 3.916}, "sites": [["Ba", "2a", 0, 0, 0], ["Ta", "4h", 0.0514, 0.3502, 0.5], ["O", "4g", 0.0862, 0.3473, 0], ["O", "4h", 0.1185, 0.8027, 0.5], ["O", "4h", 0.1959, 0.5359, 0.5]], "relaxed_in": "r²SCAN", "starting_structure": "a guess, made by putting other elements into another crystal's structure, and relaxing or resizing it with learned potentials"}, "ground_state": {"method": "r²SCAN", "program": "dft", "energy_above_hull_meV_per_atom": 0, "magnetic_order": "none"}, "notes_on_the_results": {"notes": ["The bands have a gap of 3.45 eV, against a gap of 3.47 eV without spin–orbit coupling.", "Within 0.3 eV of their bottom, the conduction bands have minima at Γ (one valley) and at Γ (one valley, 0.12 eV higher).", "The sums count the calculated bands' states within 1.2 eV of the band edges, with BoltzTraP2's limit on the Fermi function's argument (fd._FD_XMAX) set to 60. For the second set, our script finds the mean squared velocity at each energy in bins of 0.005 meV, on up to eight randomly shifted k-meshes.", "BoltzTraP2 interpolated the bands from 409 k-points that symmetry leaves distinct, and misses further points near the edges by about 1 meV. The crystal's lattice planes lie up to 10.4 Å apart, so each k-point near a band edge was put on a line of 12 across the zone, at right angles to those planes. As a check, the sums were repeated with lines of half as many, and with a Fourier series that is smoother from one line to the next, each time with other random shifts. That changes the given tables of Seebeck coefficients and conductivities by 5% or less, with a coefficient's size taken as at least 86 μV/K and at most 500. Any that it changes by over 5%, or doesn't give, is null, as is an axis's coefficient wherever its conductivity is. So is any mass or power factor that rests on one, or itself changes by over 10%, or whose best doping isn't settled.", "The highest power factor is sought among the dopings of 10¹⁷ to 10²¹ per cm³ that give the coefficient the carriers' own sign, and leave the Fermi level within 0.5 eV of the gap. At 300 and 900 K it is still rising at one of those limits. At 300 K its coefficient is under 100 μV/K in size, so the carriers' own conduction of heat would leave a poor thermoelectric."]}, "run_times": {"this_property": ["r²SCAN+SOC single point with band energies, 4 runs (18 atoms, 40 k-points): from 17 s (bands at 17 k-points) to 2.0 min (bands at 227 k-points) on 16 vCPUs, summing to 3.8 min.", "BoltzTraP2, band interpolation and Boltzmann transport, 3 runs (18 atoms, 16 bands): from 26 s to 32 s (both of those: 409 irreducible k-points) on 4 vCPUs (AMD EPYC), summing to 87 s.", "BoltzTraP2, band interpolation and search for valleys (18 atoms, 16 bands, 188 irreducible k-points): 2 s on 4 vCPUs (AMD EPYC).", "Together these used 67 vCPU-minutes."]}}